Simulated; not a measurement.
{"formula": "LiYCdCl6", "space_group": "P-31c", "property": "effective masses", "method": {"name": "r²SCAN+rVV10 without spin–orbit coupling or phonons, as the bare bands' conductivity masses, averaged over each edge's carriers at 300 K", "program": "The DFT code and BoltzTraP2 26.3.1", "known_error": "We have no test on bands as narrow as its holes', whose masses depend strongly on the functional, and whose real carriers often hop as small polarons, while in our tests the electrons' masses of 12 semiconductors were 8% off HSE06's."}, "notes": ["A carrier's mass is the harmonic mean over directions.", "The distance to the next band is the least at one k-point, among the states within 0.1 eV of the edge.", "The remaining notes are on the crystal's structure and ground state.", "The gap of a halide in r²SCAN+rVV10 is typically 25 to 35% too narrow, by our tests."], "structure": {"cell": {"a": 6.561, "c": 11.666}, "sites": [["Li", "2b", 0, 0, 0], ["Y", "2c", "1/3", "2/3", 0.25], ["Cd", "2d", "2/3", "1/3", 0.25], ["Cl", "12i", -0.001, 0.3343, 0.1233]], "relaxed_in": "r²SCAN+rVV10", "starting_structure": "a calculated one from the Alexandria database"}, "values": {"electron_mass_mₑ": 0.96, "electron_masses_by_direction_mₑ": {"in the ab plane": 0.78, "along c": 1.8}, "electron_density_of_states_mass_mₑ": 0.91, "effective_density_of_conduction_states_at_300_K_per_cm3": 2.2e+19, "conduction_bottom_at": "Γ", "distance_to_the_next_conduction_band_eV": 0.02, "hole_mass_mₑ": 3.4, "hole_masses_by_direction_mₑ": {"in the ab plane": 9.7, "along c": 1.5}, "hole_density_of_states_mass_mₑ": 4.7, "effective_density_of_valence_states_at_300_K_per_cm3": 2.6e+20, "valence_top_at": "Γ", "distance_to_the_next_valence_band_eV": 0.0}, "ground_state": {"method": "r²SCAN+rVV10", "program": "dft", "energy_above_hull_meV_per_atom": 28, "magnetic_order": "none"}, "run_times": {"this_property": ["r²SCAN+rVV10 single point with band energies, 5 runs (18 atoms, 32 k-points): from 8 s (bands at 24 k-points) to 32 s (bands at 320 k-points) on 16 vCPUs (Intel Xeon), summing to 1.8 min.", "BoltzTraP2, band interpolation and Boltzmann transport (18 atoms, 12 bands, 257 irreducible k-points): 4 s on 4 vCPUs (AMD EPYC).", "Together these used 30 vCPU-minutes."]}}